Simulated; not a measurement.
{"formula": "AlF3", "space_group": "R-3c", "property": "a dopant's or impurity's charge states, levels and formation energy", "of": {"defect": "Pb on Al's site"}, "series": ["Guests on Al's site in AlF3 (R-3c)", "Pb on Al's site in different crystals"], "results": {"r²SCAN": {"method": {"name": "r²SCAN supercell at one k-point, searched from several starting structures in PBEsol, corrected for its size, and set against HSE06's band edges, with the energies of the states that are stable or nearly so from a larger supercell of 152 atoms", "program": "VASP 6.6.1 for the supercells and the alignment of the band edges, and our DFT code for the host's permittivities, gap in HSE06 and competing phases, with our own scripts for the search, the relaxations and the size correction", "known_error": "As it's run here, 16 levels of single donors were 0.12 eV from measured ones on average, or 39% of their mean depth. It gave no value for 4 more, which may be the harder ones. The tests of the method as it's run here weren't blind: the calculation, and our rules for which values count, were refined after results on those cases had been seen, though nothing was fitted to them. With earlier builds and no larger supercell, a blind test missed our pass mark on 20 donors, whose depths were 0.15 eV from measured ones on average (75% of the mean depth). Formation energies were checked only for 8 interstitial 3d metals in Si, and were 0.43 eV (16%) from measured ones on average, and mostly too low.", "formation_energies": "They are VASP's, all lowered by 0.19 eV, which is our DFT code's difference from it on single points at a charge of −1, each with its own elements. That is because VASP's PAW files here are lighter. At a charge of +1 the shifted energy still lies about 0.11 eV above our DFT code's."}, "values": {"host_band_gap_in_HSE06_eV": 10.52, "stable_charges": [1, 0, -1], "transition_levels": [{"charges": "+1/0", "above_valence_band_eV": 4.23, "below_conduction_band_eV": 6.29}, {"charges": "0/-1", "above_valence_band_eV": 5.1, "below_conduction_band_eV": 5.42}], "formation_energy_with_fermi_level_at_valence_band_top_eV": {"+1": -1.71, "0": 2.52, "-1": 7.62}, "formation_energy_with_fermi_level_in_mid_gap_eV": 2.36, "growth_for_these_energies": {"favours_the_defect": "most", "chemical_potentials_from_elements_at_0_K_eV": {"Pb": -4.95, "Al": -11.19}, "in_equilibrium_with": ["solid PbF₃ from our own calculations"]}, "unpaired_electrons": {"+1": 0, "0": 1, "-1": 0}, "capture_of_a_carrier": {"charge_before": 0, "captures": "electron", "zero_phonon_line_eV": 5.41, "relaxation_energy_eV": 1.7, "mean_phonon_energy_meV": 73, "huang_rhys_factor": null, "classical_barrier_to_nonradiative_capture_eV": 2.04, "emission_peak_if_radiative_eV": 3.72, "emission_width_at_300_K_eV": 0.88}}, "bader_charges": {"method": "Bader's partition of r²SCAN's density in our DFT code, on VASP's structures and spins, in units of e. They are usually much smaller than formal charges.", "by_the_cell's_charge": {"+1": {"guest": 2.63, "atom_that_it_replaces": 2.66, "nearest_neighbours": [{"element": "F", "count": 6, "mean_charge": -0.74, "in_the_perfect_crystal": -0.89}]}, "0": {"guest": 2.11, "atom_that_it_replaces": 2.66, "nearest_neighbours": [{"element": "F", "count": 6, "mean_charge": -0.79, "in_the_perfect_crystal": -0.89}]}, "−1": {"guest": 1.65, "atom_that_it_replaces": 2.66, "nearest_neighbours": [{"element": "F", "count": 6, "mean_charge": -0.86, "in_the_perfect_crystal": -0.89}]}}}, "second_code": {"method": "Our DFT code repeated the stable states in r²SCAN as single points on VASP's structures and spins, with its own PAW files and its own energies of the elements. It then searched each for a lower electronic state, with the spin free and the atoms held. The structures, the band edges, any change in a larger supercell and any hydrogen-like estimate are taken from the first calculation, so those aren't checked.", "levels_above_valence_band": {"(+1/0)": {"VASP_eV": 4.23, "dft_eV": 4.33, "difference_as_percent_of_the_gap": 0.9}, "(0/−1)": {"VASP_eV": 5.1, "dft_eV": 5.11, "difference_as_percent_of_the_gap": 0.1}}, "formation_energy_from_the_elements_in_mid_gap": {"VASP_eV": 8.79, "dft_eV": 8.6, "difference_as_percent": -2.1}, "search_by_charge": {"+1": "It found no state more than 0.05 eV lower.", "0": "It found no state more than 0.05 eV lower.", "−1": "It found no state more than 0.05 eV lower."}}, "g0w0": {"method": "Our DFT code ran G₀W₀ from r²SCAN, without spin–orbit coupling, on the host's own cell, with a k-mesh of 3×3×3, and on the defect's closed shells, with the supercell's 64 sites and one k-point. A closed shell's quasiparticle gives the level with the atoms held, and our own code corrects that for the cell's size, taking its charge as a point. VASP's energy of the relaxation that follows is added where an electron leaves, and subtracted where one arrives. A level that takes several electrons at once is the mean of its steps. These levels weren't converged in the cell's size or checked against measurements, and a d or f level can depend strongly on the functional from which G₀W₀ starts.", "host's_gap_eV": 13.68, "levels": {"(+1/0)": {"r²SCAN's_level_as_percent_of_HSE06's_gap": 40, "G₀W₀'s_level_above_its_valence_band_eV": 5.83, "as_percent_of_its_gap": 43, "steps": [{"from_charge": 1, "to_charge": 0, "G₀W₀'s_level_with_the_atoms_held_eV": 7.98, "r²SCAN's_relaxation_energy_in_the_first_supercell_eV": 2.01, "change_in_a_larger_supercell_eV": -0.15}]}, "(0/−1)": {"r²SCAN's_level_as_percent_of_HSE06's_gap": 49, "G₀W₀'s_level_above_its_valence_band_eV": 6.51, "as_percent_of_its_gap": 48, "steps": [{"from_charge": -1, "to_charge": 0, "G₀W₀'s_level_with_the_atoms_held_eV": 5.12, "r²SCAN's_relaxation_energy_in_the_first_supercell_eV": 1.61, "change_in_a_larger_supercell_eV": -0.23}]}}}}, "HSE06": {"method": {"name": "HSE06 supercell at one k-point, with the atoms relaxed from where r²SCAN left them after a search in PBEsol, and corrected for its size, with r²SCAN's changes of energy in a larger supercell of 152 atoms", "program": "Our DFT code, after the semilocal runs in VASP 6.6.1, with our own scripts for the search, the relaxations and the size correction", "known_error": "As it's run here, 19 levels of single donors were 0.10 eV from measured ones on average, or 32% of their mean depth. It gave no value for 1 more, which may be the harder ones. The tests of the method as it's run here weren't blind: the calculation, and our rules for which values count, were refined after results on those cases had been seen, though nothing was fitted to them. With an earlier build of VASP, no larger supercell and the atoms held, a blind test missed our pass mark on 20 donors, whose depths were 0.13 eV from measured ones on average (59% of the mean depth)."}, "values": {"host_band_gap_eV": 10.54, "stable_charges": [1, 0, -1], "transition_levels": [{"charges": "+1/0", "above_valence_band_eV": 4.31, "below_conduction_band_eV": 6.23}, {"charges": "0/-1", "above_valence_band_eV": 5.05, "below_conduction_band_eV": 5.49}], "capture_of_a_carrier": {"charge_before": 0, "captures": "electron", "zero_phonon_line_eV": 5.49, "relaxation_energy_eV": 1.84, "mean_phonon_energy_meV": 75, "huang_rhys_factor": null, "classical_barrier_to_nonradiative_capture_eV": 1.8, "emission_peak_if_radiative_eV": 3.65, "emission_width_at_300_K_eV": 0.93}}}, "DD-RSH-CAM": {"method": {"name": "DD-RSH-CAM supercell at one k-point, with the atoms relaxed from where r²SCAN left them after a search in PBEsol, and corrected for its size, with r²SCAN's changes of energy in a larger supercell of 152 atoms", "program": "Our DFT code, after the semilocal runs in VASP 6.6.1, with our own scripts for the search, the relaxations and the size correction", "known_error": "As it's run here, 20 levels of single donors were 0.15 eV from measured ones on average, or 50% of their mean depth, and mostly too deep. The tests of the method as it's run here weren't blind: the calculation, and our rules for which values count, were refined after results on those cases had been seen, though nothing was fitted to them. With an earlier build of VASP, no larger supercell and the atoms held, a blind test missed our pass mark on 17 donors, whose depths were 0.19 eV from measured ones on average (79% of the mean depth)."}, "values": {"host_band_gap_eV": 15.53, "stable_charges": [1, 0, -1], "transition_levels": [{"charges": "+1/0", "above_valence_band_eV": 7.9, "below_conduction_band_eV": 7.63}, {"charges": "0/-1", "above_valence_band_eV": 8.54, "below_conduction_band_eV": 6.98}], "capture_of_a_carrier": {"charge_before": 0, "captures": "hole", "zero_phonon_line_eV": 7.9, "relaxation_energy_eV": 2.18, "mean_phonon_energy_meV": 79, "huang_rhys_factor": 27.7, "classical_barrier_to_nonradiative_capture_eV": 3.75, "emission_peak_if_radiative_eV": 5.72, "emission_width_at_300_K_eV": 1.02}}}}, "agreement": "The functionals r²SCAN, HSE06 and DD-RSH-CAM agree that this defect can turn positive (a donor level) or negative (an acceptor level), and that it is stable at a charge of +1, 0 and −1. A level counts here however deep it is, and needn't dope the crystal. Of the levels that can be compared, (+1/0) differs most: r²SCAN, HSE06 and DD-RSH-CAM put it 40%, 41% and 51% of the way up their gaps, and differ by 11% of the gap. These results aren't independent: the hybrids start from r²SCAN's structures and spins, or from each other's, and try no other charge, and r²SCAN takes HSE06's band edges.", "formation_energy_from_the_elements_in_mid_gap": {"about": "The guest comes from its element at 0 K, and any atom that it replaces returns to its own, so no compound limits their chemical potentials. The Fermi level is in the middle of HSE06's gap, and each method has its own lowest charge there. The elements have r²SCAN's structures and magnetic orders in each method, but for weak moments and moves worth under 0.05 eV, and any change that r²SCAN found in a larger supercell is added in each. Unless it's noted otherwise, the r²SCAN and rev-vdW-DF2 values are VASP's, shifted by our DFT code's difference from it on single points in r²SCAN. The HSE06 value comes from the same code and supercells as its levels, with no dispersion forces. The rev-vdW-DF2 value comes from single points in VASP on r²SCAN's structures and spins, at each charge within 0.5 eV of the lowest in r²SCAN. HSE06's and rev-vdW-DF2's formation energies haven't been checked against measurements.", "r²SCAN": {"program": "VASP, shifted towards our DFT code", "charge": -1, "energy_eV": 8.6}, "HSE06": {"program": "our DFT code", "charge": -1, "energy_eV": 8.82, "by_charge_with_fermi_level_at_valence_band_top_eV": {"+1": 4.73, "0": 9.04, "−1": 14.09}}, "rev-vdW-DF2": {"program": "VASP, shifted towards our DFT code", "charge": -1, "energy_eV": 8.07}, "agreement": {"on_the_sign": "they agree", "spread_eV": 0.75, "spread_as_percent_of_the_mean_size": 9}}, "explaining_quantities": {"about": "These are for the first supercell, and the charges that came out stable, except those whose energy is only an estimate. Each functional relaxes from the last one's structure, and stops once it's predicted to gain under 8 meV more (16 in r²SCAN, after its first step), so distances may be a few hundredths of an Å off its own minimum, or still the last one's. One k-point can split bonds that should be equal, by as much as 6% for a soft centre in a narrow gap, and so a splitting of that size doesn't show a real distortion. A guest's move off its site may be false too. Orbitals are Kohn–Sham ones at the supercell's one k-point, which misses the band edges, and count from that functional's own valence-band top with no correction for the cell's charge, so they aren't transition levels. The nearest atoms needn't all be bonded.", "host_band_edges_on_r²SCAN's_structure_with_the_mean_potentials_aligned": {"r²SCAN": {"valence_band_top_eV": 0.0, "conduction_band_bottom_eV": 9.08}, "HSE06": {"valence_band_top_eV": -1.18, "conduction_band_bottom_eV": 9.34}}, "host_static_permittivity_in_r²SCAN_principal_values": [4.7, 4.7, 5.0], "r²SCAN": {"moments_and_shares": "within VASP's atomic spheres", "nearest_atoms_of_the_replaced_atom_Å": {"F": [1.8, 1.8, 1.8, 1.8, 1.8, 1.8]}, "by_charge": {"+1": {"nearest_atoms_Å": {"F": [2.03, 2.04, 2.04, 2.04, 2.04, 2.04]}, "guest_off_its_site_Å": 0.0, "largest_move_of_a_host_atom_Å": 0.32, "the_cell's_moment_μB": 0, "highest_filled_orbital": {"eV": 0.08, "percent_on_the_guest": 0}, "lowest_empty_orbital": {"eV": 4.13, "percent_on_the_guest": 46}}, "0": {"nearest_atoms_Å": {"F": [2.17, 2.17, 2.17, 2.17, 2.18, 2.18]}, "guest_off_its_site_Å": 0.0, "largest_move_of_a_host_atom_Å": 0.46, "the_cell's_moment_μB": 1, "moment_on_the_guest_μB": 0.4, "highest_filled_orbital": {"eV": 3.25, "percent_on_the_guest": 43}, "lowest_empty_orbital": {"eV": 3.98, "percent_on_the_guest": 45}}, "-1": {"nearest_atoms_Å": {"F": [2.29, 2.29, 2.29, 2.3, 2.31, 2.31]}, "guest_off_its_site_Å": 0.37, "largest_move_of_a_host_atom_Å": 0.8, "the_cell's_moment_μB": 0, "highest_filled_orbital": {"eV": 3.46, "percent_on_the_guest": 42}, "lowest_empty_orbital": {"eV": 9.8, "percent_on_the_guest": 23}}}}, "HSE06": {"moments_and_shares": "Hirshfeld's and Voronoi's, in our DFT code", "nearest_atoms_of_the_replaced_atom_Å": {"F": [1.8, 1.8, 1.8, 1.8, 1.8, 1.8]}, "by_charge": {"+1": {"nearest_atoms_Å": {"F": [2.01, 2.02, 2.02, 2.02, 2.02, 2.02]}, "guest_off_its_site_Å": 0.01, "largest_move_of_a_host_atom_Å": 0.3, "the_cell's_moment_μB": 0, "highest_filled_orbital": {"eV": 0.07, "percent_on_the_guest": 0}, "lowest_empty_orbital": {"eV": 5.95, "percent_on_the_guest": 37}}, "0": {"nearest_atoms_Å": {"F": [2.15, 2.15, 2.15, 2.15, 2.15, 2.15]}, "guest_off_its_site_Å": 0.0, "largest_move_of_a_host_atom_Å": 0.43, "the_cell's_moment_μB": 1, "moment_on_the_guest_μB": 0.42, "highest_filled_orbital": {"eV": 3.99, "percent_on_the_guest": 38}, "lowest_empty_orbital": {"eV": 5.68, "percent_on_the_guest": 40}}, "-1": {"nearest_atoms_Å": {"F": [2.27, 2.27, 2.27, 2.29, 2.29, 2.3]}, "guest_off_its_site_Å": 0.36, "largest_move_of_a_host_atom_Å": 0.77, "the_cell's_moment_μB": 0, "highest_filled_orbital": {"eV": 4.12, "percent_on_the_guest": 40}, "lowest_empty_orbital": {"eV": 11.28, "percent_on_the_guest": 10}}}}, "DD-RSH-CAM": {"moments_and_shares": "Hirshfeld's and Voronoi's, in our DFT code", "nearest_atoms_of_the_replaced_atom_Å": {"F": [1.77, 1.77, 1.77, 1.77, 1.77, 1.77]}, "by_charge": {"+1": {"nearest_atoms_Å": {"F": [1.98, 1.99, 1.99, 1.99, 1.99, 2.0]}, "guest_off_its_site_Å": 0.01, "largest_move_of_a_host_atom_Å": 0.32, "the_cell's_moment_μB": 0, "highest_filled_orbital": {"eV": 0.04, "percent_on_the_guest": 0}, "lowest_empty_orbital": {"eV": 11.15, "percent_on_the_guest": 40}}, "0": {"nearest_atoms_Å": {"F": [2.11, 2.11, 2.12, 2.12, 2.12, 2.13]}, "guest_off_its_site_Å": 0.01, "largest_move_of_a_host_atom_Å": 0.46, "the_cell's_moment_μB": 1, "moment_on_the_guest_μB": 0.48, "highest_filled_orbital": {"eV": 5.76, "percent_on_the_guest": 44}, "lowest_empty_orbital": {"eV": 10.87, "percent_on_the_guest": 44}}, "-1": {"nearest_atoms_Å": {"F": [2.26, 2.26, 2.26, 2.27, 2.27, 2.28]}, "guest_off_its_site_Å": 0.32, "largest_move_of_a_host_atom_Å": 0.84, "the_cell's_moment_μB": 0, "highest_filled_orbital": {"eV": 5.77, "percent_on_the_guest": 48}, "lowest_empty_orbital": {"eV": 16.25, "percent_on_the_guest": 13}}}}}, "structure": {"host": {"relaxed_in": "r²SCAN", "relaxed_by": "our DFT code", "cell": {"a": 4.884, "c": 12.484}, "sites": [["Al", "6b", 0, 0, 0], ["F", "18e", 0.4135, 0, 0.25]], "starting_structure": "a measured one from the Crystallography Open Database"}, "defect_in_r²SCAN": {"supercell_vectors_Å": [[-4.884, -8.459, 0.0], [-9.768, 0.0, 0.0], [-4.884, -2.82, -8.323]], "the_16_nearest_atoms_from_the_guest_by_charge_Å": {"+1": [["F", 0.69, 1.52, 1.16], ["F", 1.67, 0.16, -1.16], ["F", -1.67, -0.17, 1.15], ["F", -0.98, 1.36, -1.16], ["F", 0.98, -1.36, 1.16], ["F", -0.69, -1.53, -1.16], ["F", 2.0, 2.74, -0.98], ["F", -1.38, 3.11, 0.98], ["F", -2.0, -2.75, 0.98], ["F", 1.37, -3.11, -0.99], ["F", 3.38, -0.36, 0.99], ["F", -3.38, 0.36, -0.99], ["Al", 2.52, 1.46, -2.15], ["Al", 0.0, 2.91, 2.15], ["Al", -2.52, -1.46, 2.14], ["Al", 2.52, -1.46, 2.15]], "0": [["F", 1.8, 0.13, -1.21], ["F", -0.78, -1.62, -1.22], ["F", -1.8, -0.13, 1.22], ["F", -1.01, 1.49, -1.22], ["F", 0.79, 1.62, 1.22], ["F", 1.01, -1.49, 1.22], ["F", 2.01, 2.75, -0.98], ["F", -2.01, -2.75, 0.98], ["F", 1.37, -3.11, -0.98], ["F", -1.37, 3.11, 0.99], ["F", -3.39, 0.37, -0.99], ["F", 3.39, -0.37, 0.99], ["Al", 2.53, 1.44, -2.14], ["Al", -2.53, -1.44, 2.14], ["Al", -2.51, 1.47, -2.14], ["Al", -0.02, -2.91, -2.14]], "-1": [["F", 1.02, 1.88, 0.81], ["F", -2.14, -0.03, 0.82], ["F", 1.1, -1.83, 0.83], ["F", 1.67, 0.19, -1.58], ["F", -0.69, -1.53, -1.59], ["F", -1.0, 1.36, -1.58], ["F", 1.98, 0.0, 2.66], ["F", -1.0, -1.7, 2.66], ["F", -0.99, 1.74, 2.67], ["F", -2.02, -2.66, 0.6], ["F", 3.32, -0.4, 0.61], ["F", -1.32, 3.1, 0.61], ["Al", 2.52, -1.55, 1.77], ["Al", -2.61, -1.39, 1.76], ["Al", 0.08, 2.97, 1.76], ["F", 1.44, -3.15, -1.38]]}}}, "notes": {"on all the methods": ["Charges from +1 to −1 were calculated, in a supercell of 64 atoms whose images lie 9.8 Å apart. There, at one mean-value k-point, away from Γ, VASP relaxed 40 defect structures with PBEsol, and then, with r²SCAN, the best at each charge that the defect held. A relaxation stops, often at its first step in the second functional, once it is predicted to gain under 4 meV more in the first or 8 meV in the second (16 after its first step), and that gain is counted. One that runs out of steps may have up to 50 meV left. The size correction (after Kumagai and Oba) uses a static permittivity of 4.7 to 5.0 by axis. Of the structures in PBEsol, 28 began from random distortions, at charges of +1, 0 and −1, and one of these came to no usable end. Where PBEsol left other forms near the best there, the lowest few were relaxed in r²SCAN too. That stage found no clearly lower state that is counted.", "Spin–orbit coupling is left out, and could move a level in the 6p shell of Pb by half an eV or more, though hardly one in its 6s shell.", "Only the nearest neighbours are listed, so longer bonds may be left out.", "Every value leaves out spin–orbit coupling, which in r²SCAN hardly changes the host's gap.", "The host was relaxed with its symmetry kept. On a coarser k-mesh that both codes took, VASP's gap with the supercell's PAW files differs from our DFT code's in HSE06 by −0.041 eV (−0.4%), and in DD-RSH-CAM by −0.172 eV (−1.1%). The conduction-band bottom is set by our DFT code's gap, so depths below it from VASP's cells would change by as much against VASP's own.", "DD-RSH-CAM's share of exact exchange comes from the electronic permittivity in r²SCAN, and wasn't made self-consistent. Fitted to the screening in the random-phase approximation on r²SCAN's bands, its inverse range is 1.55 Å⁻¹.", "The search can still miss a lower structure. In 91 settled defects of a random sample, twelve further random starting structures at each charge that they held lowered the least energy at some Fermi level by over 0.1 eV in 11, in r²SCAN's first supercell. The median of those falls was 0.4 eV (17% of the gap), and the largest 1.9 eV. Counting unstable charges too, 27 of 424 states fell by over 0.1 eV. This record's values include no such further random structures.", "To scale any error here, 0.1 eV is 0.95% of this crystal's gap in HSE06. The tests and other runs of ours that the methods' notes cite mostly used earlier builds of the programs."], "on r²SCAN": ["Aligned by the mean electrostatic potential, HSE06's valence-band top lies 1.18 eV below r²SCAN's, and its conduction-band bottom 0.26 eV above r²SCAN's, whose gap is 9.08 eV with the supercell's settings. Unless it is said below, a deep level stays put while those edges move, so its depth changes by that edge's shift.", "With r²SCAN, VASP also relaxed the states that are stable or nearly so in a larger supercell, of 152 atoms whose images lie 12.5 Å apart, and corrected them likewise. That changed their energies by +0.13 eV at +1, −0.02 eV at 0 and −0.24 eV at −1. The results include those changes, while the structures are the first cell's. Any other charge takes the change of the nearest one that was repeated. Counting from the valence-band top, the first cell alone gave (+1/0) at 4.38 eV; (0/−1) at 5.33 eV. A still larger cell might move (+1/0), (0/−1) and the formation energy by up to as much again, either way.", "At a charge of +1, it has 6 F at 2.04 Å, where Al had 6 F at 1.80 Å. At a charge of 0, with one unpaired electron and 42% of the atoms' spin on one Pb, it has 6 F at 2.17 Å, where Al had 6 F at 1.80 Å. At a charge of −1, it has 6 F at 2.30 Å, where Al had 6 F at 1.80 Å, and lies 0.4 Å off the site, and 3 F atoms have moved 0.8 Å away from the defect's site.", "At a charge of 0 the defect can capture an electron from the conduction-band bottom, which frees 5.41 eV. The atoms then move, by 6.2 amu^½ Å in mass-weighted distance, and give 1.70 eV to phonons, so the emission peaks at 3.72 eV. That relaxation includes its change of +0.08 eV from the first supercell to the larger one in r²SCAN, since that cell changed the two charges' energies unequally. Of the first supercell's 1.62 eV, 0.65 eV is the correction for the cell's size, mostly for the ions' polarisation beyond it. The motion and its forces are only those within the cell. By the forces that set off that motion, the phonons' mean energy is 73 meV. That makes the band 0.83 eV wide at half its height in the cold, and 0.88 eV at 300 K. The two states' parabolas cross 2.0 eV up, which is the classical barrier to capture without light. Any error in HSE06's gap passes into these energies. Stiff modes rule the phonons' mean energy, and far softer ones the atoms' motion, so that Huang–Rhys factor can't be trusted. In our tests of an earlier version of this method in GaN, emission peaks were 0.15 to 0.9 eV too low, or 4 to 26% of its gap.", "F₂ is taken as no richer than at 1000 K and 1 bar, and all else is at 0 K. With the Fermi level less than 1.71 eV above the valence-band top, or less than 2.89 eV below the conduction-band bottom, its energy is below zero, so it would form until it had pushed the Fermi level back.", "The supercell's shape and volume were held, and the strain around this Pb reaches its images, so the formation energies may be too high or too low.", "HSE06 often makes so wide a gap too narrow, by a few tenths of an eV or, in the widest, by over 2 eV, so levels may lie further from one edge or both than is given, and one just inside the true gap may be missed. The edges' error also passes into the formation energies of charged states, and of those with a shallow or localised carrier.", "The chemical potentials rest on energies at 0 K in r²SCAN, by our DFT code, of the elements, the host and any competing phases, each relaxed within its symmetry and searched for lower magnetic states in small cells. Those phases were picked from lists of known and predicted crystals by earlier calculations and learned potentials' estimates, so one may have been missed. Unmeasured cells that seem to be only the host with a little of the guest weren't counted.", "The formation energy depends only on the difference between the two chemical potentials, and other pairs may give the same.", "The potentials depend on a compound of which our lists have no measured structure. If it isn't really so stable, the defect would usually cost less."], "on HSE06": ["Our DFT code then relaxed the perfect cell and three of the defect's structures in HSE06, on the same lattice. The perfect cell's atoms moved by up to 0.01 Å, which gained 0.02 eV, and the defect's structures were given the same moves beforehand. The valence-band top and the gap of 10.54 eV are HSE06's by our DFT code for the crystal's own cell, whose atoms were relaxed likewise, but on a k-mesh and with its symmetry kept. That widened the gap by 0.03 eV.", "At each structure's end our DFT code searched for a lower electronic state, with the net spin free. The atoms were held in that search, so it can miss a state that is lower only once they have moved. For the states that count it found none more than 0.03 eV lower.", "With r²SCAN, VASP also relaxed the states that are stable or nearly so in a larger supercell, of 152 atoms whose images lie 12.5 Å apart, and corrected them likewise. That changed their energies by +0.13 eV at +1, −0.02 eV at 0 and −0.24 eV at −1. HSE06 wasn't run in that cell, and its energies at those charges are given the same changes. A still larger cell might move a level by up to as much again, either way. Any other charge takes the change of the nearest one that was repeated.", "As the Fermi level rises through the gap, the defect's charge goes from +1 to 0, then −1. (+1/0) lies 4.31 eV above the valence-band top and 6.23 eV below the conduction-band bottom. (0/−1) lies 5.05 eV above the valence-band top and 5.49 eV below the conduction-band bottom.", "Counting from the valence-band top, the study from r²SCAN's energies, in HSE06's gap of 10.52 eV on r²SCAN's structure, has (+1/0) at 4.23 eV; (0/−1) at 5.10 eV.", "At a charge of +1, it has 6 F at 2.02 Å, where Al had 6 F at 1.80 Å. At a charge of 0, with one unpaired electron and 42% of the atoms' spin on one Pb, it has 6 F at 2.15 Å, where Al had 6 F at 1.80 Å. At a charge of −1, it has 6 F at 2.28 Å, where Al had 6 F at 1.80 Å, and lies 0.4 Å off the site, and 3 F atoms have moved 0.7 to 0.8 Å away from the defect's site.", "The defect's own relaxation in HSE06 gained 0.01 eV at +1, 0.02 eV at 0 and 0.01 eV at −1.", "At a charge of 0 the defect can capture an electron from the conduction-band bottom, which frees 5.49 eV. The atoms then move, by 6.0 amu^½ Å in mass-weighted distance, and give 1.84 eV to phonons, so the emission peaks at 3.65 eV. That relaxation includes its change of +0.08 eV from the first supercell to the larger one in r²SCAN, since that cell changed the two charges' energies unequally. Of the first supercell's 1.76 eV, 0.64 eV is the correction for the cell's size, mostly for the ions' polarisation beyond it. The motion and its forces are only those within the cell. By the forces that set off that motion, the phonons' mean energy is 75 meV. That makes the band 0.88 eV wide at half its height in the cold, and 0.93 eV at 300 K. The two states' parabolas cross 1.8 eV up, which is the classical barrier to capture without light. Any error in HSE06's gap passes into these energies. Stiff modes rule the phonons' mean energy, and far softer ones the atoms' motion, so that Huang–Rhys factor can't be trusted. This hybrid's light, as it's calculated here, wasn't checked against measurement.", "HSE06 often makes so wide a gap too narrow, by a few tenths of an eV or, in the widest, by over 2 eV, so levels may lie further from one edge or both than is given, and one just inside the true gap may be missed."], "on DD-RSH-CAM": ["Our DFT code then relaxed the perfect cell and three of the defect's structures in DD-RSH-CAM, on the same lattice. The perfect cell's atoms moved by up to 0.14 Å, which gained 0.98 eV, and the defect's structures were given the same moves beforehand. The valence-band top and the gap of 15.53 eV are DD-RSH-CAM's by our DFT code for the crystal's own cell, whose atoms were relaxed likewise, but on a k-mesh and with its symmetry kept. That widened the gap by 0.12 eV. DD-RSH-CAM's share of exact exchange falls from 100% at short range to 51% at long range, which is the inverse of the crystal's electronic permittivity, and is half way between at 0.3 Å.", "At each structure's end our DFT code searched for a lower electronic state, with the net spin free. The atoms were held in that search, so it can miss a state that is lower only once they have moved. For the states that count it found none more than 0.03 eV lower.", "With r²SCAN, VASP also relaxed the states that are stable or nearly so in a larger supercell, of 152 atoms whose images lie 12.5 Å apart, and corrected them likewise. That changed their energies by +0.13 eV at +1, −0.02 eV at 0 and −0.24 eV at −1. DD-RSH-CAM wasn't run in that cell, and its energies at those charges are given the same changes. A still larger cell might move a level by up to as much again, either way. Any other charge takes the change of the nearest one that was repeated.", "As the Fermi level rises through the gap, the defect's charge goes from +1 to 0, then −1. (+1/0) lies 7.90 eV above the valence-band top and 7.63 eV below the conduction-band bottom. (0/−1) lies 8.54 eV above the valence-band top and 6.98 eV below the conduction-band bottom.", "Counting from the valence-band top, the study from r²SCAN's energies, in HSE06's gap of 10.5 eV, has (+1/0) at 4.23 eV; (0/−1) at 5.10 eV. That puts (+1/0) 6.29 eV and (0/−1) 5.41 eV below HSE06's conduction-band bottom.", "At a charge of +1, it has 6 F at 1.99 Å, where Al had 6 F at 1.77 Å. At a charge of 0, with one unpaired electron and 48% of the atoms' spin on one Pb, it has 6 F at 2.12 Å, where Al had 6 F at 1.77 Å. At a charge of −1, it has 6 F at 2.27 Å, where Al had 6 F at 1.77 Å, and lies 0.3 Å off the site, and 3 F atoms have moved 0.8 Å away from the defect's site.", "The defect's own relaxation in DD-RSH-CAM gained 0.07 eV at +1, 0.14 eV at 0 and 0.25 eV at −1.", "At a charge of 0 the defect can capture a hole from the valence-band top, which frees 7.90 eV. The atoms then move, by 2.0 amu^½ Å in mass-weighted distance, and give 2.18 eV to phonons, so the emission peaks at 5.72 eV. Of that relaxation, 0.65 eV is the correction for the cell's size, mostly for the ions' polarisation beyond it. The motion and its forces are only those within the cell. By the forces that set off that motion, the phonons' mean energy is 79 meV, and so the Huang–Rhys factor is 28. That makes the band 0.98 eV wide at half its height in the cold, and 1.02 eV at 300 K. The two states' parabolas cross 3.8 eV up, which is the classical barrier to capture without light. Any error in DD-RSH-CAM's gap passes into these energies. Stiff modes rule the phonons' mean energy, so the Huang–Rhys factor is a lower bound. This hybrid's light, as it's calculated here, wasn't checked against measurement.", "In our tests on seven alkali halides, DD-RSH-CAM's gap was within 0.45 eV of the measured one in five, and 0.8 and 1.3 eV too wide in the two fluorides. So this gap may be too wide, and levels may lie nearer one edge or both than is given."]}, "run_times": ["HSE06 single point, with a search for lower states, in our DFT code, 2 runs (64 atoms): 50 to 109 s each on 8 vCPUs (AMD EPYC).", "HSE06 relaxation, with a search for lower states, in our DFT code, 5 runs (64 atoms): 71 to 443 s each on 8 vCPUs (AMD EPYC, Intel Xeon).", "HSE06 band edges of the host in our DFT code (8 atoms): 6 s on 16 vCPUs (AMD EPYC).", "HSE06 relaxation of the host's own cell in our DFT code (8 atoms): 19 s on 8 vCPUs (AMD EPYC).", "HSE06 band edges of the host in our DFT code (8 atoms): 10 s on 8 vCPUs (AMD EPYC).", "DD-RSH-CAM single point, with a search for lower states, in our DFT code, 2 runs (64 atoms): 130 to 190 s each on 8 vCPUs (AMD EPYC).", "DD-RSH-CAM relaxation, with a search for lower states, in our DFT code, 4 runs (64 atoms): 182 to 778 s each on 8 vCPUs (AMD EPYC, Intel Xeon).", "DD-RSH-CAM band edges of the host in our DFT code (8 atoms): 11 s on 16 vCPUs (AMD EPYC).", "DD-RSH-CAM relaxation of the host's own cell in our DFT code (8 atoms): 32 s on 8 vCPUs (AMD EPYC).", "DD-RSH-CAM band edges of the host in our DFT code (8 atoms): 18 s on 8 vCPUs (AMD EPYC).", "HSE06 single point of a reference in our DFT code, 2 runs (1 atoms): 11 to 18 s each on 8 vCPUs (AMD EPYC).", "r²SCAN single point, with a search for lower states, in our DFT code, 4 runs (64 atoms): 21 to 66 s each on 8 vCPUs (AMD EPYC, Intel Xeon).", "r²SCAN single point of a reference in our DFT code, 2 runs (1 atoms): 3 to 5 s each on 8 vCPUs (AMD EPYC).", "G₀W₀ of the host in our DFT code (8 atoms): 5 s on 16 vCPUs (AMD EPYC).", "G₀W₀ of a doped supercell in our DFT code, 2 runs (64 atoms): 57 to 68 s each on 16 vCPUs (AMD EPYC)."]}